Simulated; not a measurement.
{"formula": "Ac2GeCl2", "space_group": "P-3m1", "property": "lattice thermal conductivity", "of": {"temperature_K": 300}, "method": {"name": "the phonons' Boltzmann equation with three-phonon, four-phonon and isotope scattering, and wave-like tunnelling between branches, on forces from r²SCAN+rVV10", "program": "The DFT code, phono3py 4.13 and FourPhonon 1.3, with our own scripts for the force constants", "known_error": "In our test of r²SCAN near 300 K on 44 crystals that are bonded in three dimensions, it lay typically 13% above single crystals' measured values and 50% above polycrystals', and one in ten was off by a factor of 2."}, "notes": ["The crystal is taken as perfectly ordered, and any mixing of its elements on one kind of site, as in a solid solution, would usually lower the conductivity, and greatly if their masses differ widely.", "The conductivity is a mean over directions, for the perfect lattice as it is at 0 K, whether or not that survives to this temperature.", "The force constants were fitted to the forces in 114 randomly displaced supercells, with Born charges found by perturbation theory with r²SCAN.", "The strongest bonds set the cubic forces' share, which says little of a loosely held atom.", "The carriers' medians are weighted by the heat that each mode carries, and that of the free path needn't be the product of the other two. These medians follow whichever modes still carry the heat, so more scattering can raise them.", "Branches are counted from the lowest at each wavevector.", "The phonons' mesh has 2,601 wavevectors, and a listed mode's share of the heat is that of all its equivalent wavevectors together. The modes nearest Γ also stand for the longer waves that the mesh misses, so their shares, and those of the lowest frequencies, depend on the mesh.", "Tunnelling between branches is in the conductivity, and is left out of the shares of the heat and of the medians.", "Ac is taken as one isotope, and the defects that radioactive decay leaves in a real crystal, which lower its conductivity, are left out.", "Wavevectors q are in the reciprocal axes of the conventional cell.", "The vibrations are calculated without spin–orbit coupling, which can shift them with such heavy atoms."], "caution": "Some of these results are doubtful; see the notes after them.", "structure": {"cell": {"a": 4.711, "c": 8.174}, "sites": [["Ac", "2d", "1/3", "2/3", 0.2101], ["Ge", "1a", 0, 0, 0], ["Cl", "2d", "1/3", "2/3", 0.6165]], "relaxed_in": "r²SCAN+rVV10", "starting_structure": "a calculated one from the Alexandria database"}, "values": {"conductivity_W_per_m_K": 2.7, "conductivity_by_axis_W_per_m_K": {"a": 3.0, "b": 3.0, "c": 1.9}, "isotopically_pure_conductivity_W_per_m_K": 2.7, "conductivity_in_100_nm_grains_W_per_m_K": 1.7, "conductivity_by_axis_within_one_100_nm_grain_W_per_m_K": {"a": 1.9, "b": 1.9, "c": 1.2}, "frequency_below_which_heat_is_carried_in_100_nm_grains_cm-1": {"50%": 46, "90%": 117}, "percent_of_heat_by_the_lowest_three_branches_in_100_nm_grains": 71, "lattice_thermal_diffusivity_mm2_per_s": 2.1, "isochoric_heat_capacity_MJ_per_m3_K": 1.28, "heat_carriers": {"median_free_path_nm": 43, "median_speed_km_per_s": 1.9, "median_lifetime_ps": 20, "percent_of_heat_capacity_that_carries_half_the_heat": 0.95}, "frequency_below_which_heat_is_carried_cm-1": {"50%": 35, "90%": 93}, "percent_of_heat_by_frequency_cm-1": {"0 to 20": 26, "20 to 40": 32, "40 to 60": 20, "60 to 80": 8, "80 to 100": 6, "100 to 120": 2, "120 to 140": 2, "over 140": 4}, "percent_of_heat_by_branch": {"1": 23, "2": 27, "3": 32, "4": 4, "5": 3, "6": 5, "7 to 15": 7}, "modes_that_carry_the_most_heat": [{"branch": 3, "at": "q = (1/17, 0, 0)", "equivalent_wavevectors": 6, "frequency_cm-1": 18, "speed_km_per_s": 3.7, "lifetime_ps": 120, "percent_of_heat": 6.7}, {"branch": 3, "at": "q = (1/17, 0, 1/9)", "equivalent_wavevectors": 6, "frequency_cm-1": 25, "speed_km_per_s": 3.6, "lifetime_ps": 71, "percent_of_heat": 3.4}, {"branch": 1, "at": "q = (1/17, 0, 0)", "equivalent_wavevectors": 6, "frequency_cm-1": 10, "speed_km_per_s": 2.0, "lifetime_ps": 200, "percent_of_heat": 3.3}, {"branch": 2, "at": "q = (0, 1/17, 1/9)", "equivalent_wavevectors": 6, "frequency_cm-1": 14, "speed_km_per_s": 2.0, "lifetime_ps": 170, "percent_of_heat": 2.6}, {"branch": 2, "at": "q = (1/17, 0, 0)", "equivalent_wavevectors": 6, "frequency_cm-1": 11, "speed_km_per_s": 2.3, "lifetime_ps": 110, "percent_of_heat": 2.5}, {"branch": 3, "at": "q = (1/17, 1/17, 1/9)", "equivalent_wavevectors": 12, "frequency_cm-1": 35, "speed_km_per_s": 3.5, "lifetime_ps": 28, "percent_of_heat": 2.0}, {"branch": 3, "at": "q = (0, 1/17, 1/9)", "equivalent_wavevectors": 6, "frequency_cm-1": 25, "speed_km_per_s": 3.6, "lifetime_ps": 38, "percent_of_heat": 1.8}, {"branch": 3, "at": "q = (1/17, 1/17, 0)", "equivalent_wavevectors": 6, "frequency_cm-1": 30, "speed_km_per_s": 3.6, "lifetime_ps": 44, "percent_of_heat": 1.8}], "heat_capacity_weighted_anharmonic_linewidth_percent_of_frequency": 2.4, "cubic_forces_at_classical_thermal_displacements_percent_of_harmonic": 20, "four_phonon_percent_of_heat_carrying_phonons_scattering": 6, "tunnelling_percent_of_conductivity": 3}, "ground_state": {"method": "r²SCAN+rVV10", "program": "dft", "energy_above_hull_meV_per_atom": 0, "magnetic_order": "none"}, "notes_on_the_results": {"notes": ["The conductivity would be 7% higher without four-phonon scattering, and unchanged in the relaxation-time approximation.", "Our own correction for the longest sound waves, which phono3py's mesh samples poorly, gives 11% of the conductivity.", "The grains' walls are taken to scatter every phonon. The conductivity in grains includes 0.08 W/(m K) of tunnelling, which was calculated again with the walls' scattering added to the modes' widths. The values by axis within one grain include tunnelling.", "By the fitted force constants, the lowest optical mode at Γ is 66 cm⁻¹, moving the atoms mostly perpendicular to c, with 97% of its kinetic energy on Ac; and the lowest mode of the waves that double the cell, at A, is 35 cm⁻¹, moving the atoms mostly perpendicular to c, with 85% of its kinetic energy on Ac and 11% on Ge. Under 40 cm⁻¹ the fit can be off by tens of cm⁻¹, and can hide a weak instability. A mode can be low because its atoms are heavy, so these shares needn't show which atom is held most loosely.", "A separate calculation of its harmonic spectrum, by frozen waves, found no imaginary mode at its own wavevectors.", "The remaining notes are on the crystal's structure and ground state.", "At its size, the gap in r²SCAN+rVV10 is typically 20 to 40% too narrow, by our tests, and can be under half the real one."]}, "run_times": {"this_property": ["Drawing of randomly displaced supercells: 1 s on 4 vCPUs (AMD EPYC).", "r²SCAN+rVV10 single point, 56 runs: from 28 s (30 atoms, 2×2×2 k-mesh) to 2.4 min (30 atoms, 18 k-points) on 16 vCPUs, summing to 68 min.", "r²SCAN+rVV10 single point, 62 runs: from 2.0 min (20 atoms, 2×2×2 k-mesh) to 6.0 min (25 atoms, 8 k-points) on 4 vCPUs (Intel Xeon), summing to 3.5 h.", "r²SCAN DFPT permittivity and Born charges with their ground state (5 atoms, 196 k-points, 864-point k-mesh for the field's response in a reduced basis, 2,592-point k-mesh for the sum of the electric susceptibility): 3.6 min on 16 vCPUs (Intel Xeon).", "phono3py and FourPhonon, phonon Boltzmann transport with three-phonon scattering and randomly sampled four-phonon processes, after a fit of force constants to given forces (5 atoms, 2,601 three-phonon q-points): 1.8 min on 16 vCPUs (AMD EPYC).", "Together these used 33 vCPU-hours."]}}